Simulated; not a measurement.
{"formula": "Ni10Sn5P3", "space_group": "P-1", "property": "plasma frequency and Fermi velocity", "method": {"name": "r²SCAN", "program": "The DFT code and BoltzTraP2 26.3.1", "known_error": "In our tests on 28 metals, its plasma frequencies missed the measured ones by 13% in the median and were mostly too high, most of all in the magnets Fe and FeSn, at 1.7 and 2.6 times the measured."}, "notes": ["BoltzTraP2 interpolated the bands from 13122 irreducible k-points. The sums over the Fermi surface are at 300 K, without spin–orbit coupling. The plasma frequency is Drude's, unscreened. All electrons are taken to have one mean free path λ, which isn't calculated. Correlations that make electrons heavier are left out."], "structure": {"cell": {"a": 6.385, "b": 8.289, "c": 10.238, "alpha": 73.54, "beta": 84.4, "gamma": 82.94}, "sites": [["Ni", "1a", 0, 0, 0], ["Ni", "1h", 0.5, 0.5, 0.5], ["Ni", "2i", 0.0569, 0.7039, 0.203], ["Ni", "2i", 0.0593, 0.4306, 0.1272], ["Ni", "2i", 0.1361, 0.8634, 0.3761], ["Ni", "2i", 0.1441, 0.3509, 0.5488], ["Ni", "2i", 0.2699, 0.2119, 0.9633], ["Ni", "2i", 0.2862, 0.7285, 0.7999], ["Ni", "2i", 0.3437, 0.3962, 0.3063], ["Ni", "2i", 0.3965, 0.6075, 0.0686], ["Ni", "2i", 0.4225, 0.082, 0.2938], ["Sn", "2i", 0.036, 0.1826, 0.3725], ["Sn", "2i", 0.2054, 0.0505, 0.7591], ["Sn", "2i", 0.2978, 0.4496, 0.742], ["Sn", "2i", 0.3506, 0.9125, 0.1306], ["Sn", "2i", 0.4673, 0.8178, 0.5022], ["P", "2i", 0.076, 0.7184, 0.9838], ["P", "2i", 0.1971, 0.5929, 0.3994], ["P", "2i", 0.3941, 0.3155, 0.1143]], "relaxed_in": "r²SCAN", "starting_structure": "a calculated one from the Materials Project"}, "values": {"plasma_frequency_eV": 2.73, "rms_fermi_velocity_1e5_m_per_s": 3.26, "resistivity_times_mean_free_path_1e-16_ohm_m2": 23.3, "lowest_plasma_frequency_eV": 2.21, "highest_plasma_frequency_eV": 3.19, "resistivity_times_mean_free_path_along_best_axis_1e-16_ohm_m2": 18.4, "resistivity_times_mean_free_path_along_worst_axis_1e-16_ohm_m2": 32.8}, "ground_state": {"method": "r²SCAN", "program": "dft", "energy_above_hull_meV_per_atom": 0, "magnetic_order": "none"}, "notes_on_the_results": {"notes": ["The plasma frequency is 3.19 eV at 11° from [1−10], 2.70 at 24° from a and 2.21 at 6° from the normal to the ab plane, with a root mean square of 2.73. On their own k-mesh, these sums have 0.38 states per eV and atom at the Fermi level.", "The resistivity times λ is 18.4 × 10⁻¹⁶ Ω m² at 12° from [1−10], 22.7 at 21° from a and 32.8 at 3° from the normal to the ab plane, with a harmonic mean of 23.3."]}, "run_times": {"this_property": ["r²SCAN single point with band energies, 59 runs (36 atoms, 90 k-points): from 74 s (bands at 82 k-points) to 4.0 min (bands at 398 k-points) on 16 vCPUs, summing to 2.8 h.", "BoltzTraP2, band interpolation and Boltzmann transport, 4 runs (36 atoms, 12 bands): from 3 s (82 irreducible k-points) to 13 s (1,682 irreducible k-points) on 4 vCPUs (AMD EPYC), summing to 22 s.", "BoltzTraP2, band interpolation and Boltzmann transport, 2 runs (36 atoms, 12 bands): 67 s (4,622 irreducible k-points) and 13 min (13,122 irreducible k-points) on 32 vCPUs (AMD EPYC).", "Together these used 53 vCPU-hours."]}}